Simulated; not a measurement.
{"formula": "SiS2", "space_group": "Ibam", "property": "doping limits", "method": {"name": "r²SCAN+rVV10 supercells of the charged native defects, at one k-point, corrected for their size, and set against HSE06's band edges", "program": "VASP 6.6.1, with our DFT code for the band edges and the permittivity, and pydefect 0.10.1 for the correction", "known_error": "Where two crystals' limits differed by 0.75 eV or more, the one with the lower value had reached the higher measured carrier density in 26 of 26 p-type pairs, mostly against three oxides, and 36 of 47 n-type ones, and in wide gaps the limits can be too hopeful by 0.7 eV or more."}, "notes": ["The limits are from vacancies of Si and S; interstitial Si and S; the antisites S on Si and Si on S. Net charges are in brackets, with any spin. With its electrons paired, each is taken at its usual charges. Unpaired electrons are tried where one of those states has a level for them. A listed state needn't be the defect's stable one anywhere in the gap, and at a high charge may include carriers that the host traps beside it. The supercell has 48 atoms, and its images lie 11.0 Å apart. There, at one mean-value k-point, away from Γ, VASP relaxed 16 defect structures with PBEsol, and then, with r²SCAN+rVV10, each defect's best at each charge that it held. A relaxation stops, often at its first step in the second functional, once it is predicted to gain under 4 meV more in the first or 8 meV in the second, and that gain is counted. One that runs out of steps may have up to 50 meV left. The size correction (after Kumagai and Oba) uses a static permittivity of 3.7 to 7.7 by axis.", "A limit is the Fermi level at which the first of these native defects costs nothing, and says nothing of whether a dopant dissolves or is shallow.", "The remaining notes are on the crystal's structure and ground state.", "The crystal lies 7 meV per atom above another structure of this formula, one from the Materials Project in space group P2_1/c, whose strongest bonds, judged by their lengths, form layers.", "A real form can lie above another if it is made at high pressure or temperature. DFT can also misrank two forms, as r²SCAN puts rutile above anatase, and hcp Co above bcc.", "The gap in r²SCAN+rVV10 is typically 20 to 30% too narrow, by our tests."], "caution": "Some of these results are doubtful; see the notes after them.", "structure": {"cell": {"a": 5.537, "b": 9.543, "c": 5.524}, "sites": [["Si", "4a", 0, 0, 0.25], ["S", "8j", 0.211, 0.1184, 0]], "relaxed_in": "r²SCAN+rVV10", "starting_structure": "a measured one from the Crystallography Open Database"}, "values": {"host_band_gap_eV": 3.84, "p_type_limit_above_valence_band_eV": null, "n_type_limit_below_conduction_band_eV": null, "growth_for_these_limits": "the best for each doping"}, "ground_state": {"method": "r²SCAN+rVV10", "program": "our DFT code", "energy_above_hull_meV_per_atom": 7, "magnetic_order": "none"}, "notes_on_the_results": {"notes": ["Aligned by the mean electrostatic potential, HSE06's valence-band top lies 0.45 eV below r²SCAN+rVV10's, and its conduction-band bottom 0.29 eV above r²SCAN+rVV10's, whose gap is 3.10 eV with the supercell's settings. HSE06 can make a gap this wide too narrow, and both limits too hopeful. In our tests the limits were up to 0.7 eV too hopeful in main-group oxides and nitrides, and the gaps fell shortest in salts, while those of titanates and a tantalate were about right. The chemical potentials are bounded by the crystal's competing phases, calculated in our DFT code with r²SCAN+rVV10 at 0 K. Any lower form of its own formula is ignored.", "p-type limit: not settled, since the whole cell rearranged around S on Si (2+), which might pin first. The structures that did settle put it at −1.25 eV or more, counted from the valence-band top into the gap. Only with the Fermi level at that value would interstitial Si (3+, spin 1/2) cost nothing. This is with chemical potentials, counted from the elements at 0 K, of −2.24 eV for Si and 0.00 eV for S, in equilibrium with elemental S.", "In that growth, with the Fermi level at the valence-band top, the formation energies, in the order in which the donors would pin it, are 3.74 eV for interstitial Si (3+, spin 1/2), 5.14 eV for interstitial Si (4+), 3.01 eV for the S vacancy (2+) and 3.00 eV for the S vacancy (+, spin 1/2). Where a defect costs more at a greater charge, by these energies it never takes that charge with the Fermi level in the gap. Interstitial Si (3+, spin 1/2) has 6 S at 2.42 to 2.65 Å, and 2 S atoms have moved 0.7 Å towards it.", "n-type limit: not settled, since the whole cell rearranged around interstitial S (2−), which might pin first. The structures that did settle put it at −0.89 eV or more, counted from the conduction-band bottom into the gap. Only with the Fermi level at that value would the S vacancy (2−) and the Si vacancy (4−) cost nothing. This is with chemical potentials, counted from the elements at 0 K, of −0.20 eV for Si and −1.02 eV for S.", "In that growth, with the Fermi level at the conduction-band bottom, the formation energies, in the order in which the acceptors would pin it, are 1.78 eV for the S vacancy (2−), 3.55 eV for the Si vacancy (4−), 2.79 eV for the Si vacancy (3−, spin 1/2), 1.91 eV for Si on S (2−), 1.35 eV for the S vacancy (−, spin 1/2) and 1.59 eV for Si on S (−, spin 1/2). Where a defect costs more at a greater charge, by these energies it never takes that charge with the Fermi level in the gap. Around the S vacancy (2−), its 2 nearest Si (at first 2.13 Å away) move about 0.45 Å inwards.", "A hole or an electron in a wide orbital that is made of a band's own states is taken to move with that band's edge from r²SCAN to HSE06. The formation energies above include that change, which is 0.45 eV for the S vacancy (+, spin 1/2)."]}, "run_times": {"this_property": ["Our DFT code, r²SCAN single point, 2 runs (6 atoms): 6 s (72 k-points) and 8 s (245 k-points) on 4 vCPUs (AMD EPYC).", "Our DFT code, r²SCAN single point with band energies, 3 runs (6 atoms): from 6 s (72 k-points, bands at 18 k-points) to 11 s (72 k-points, bands at 97 k-points) on 4 vCPUs (AMD EPYC), summing to 24 s.", "Our DFT code, HSE06 single point with band energies (6 atoms, 32 k-points, bands at 2 k-points): 6 s on 16 vCPUs (AMD EPYC).", "Our DFT code, r²SCAN DFPT Γ-point phonons, permittivity and Born charges with their ground state (6 atoms, 72 k-points, further k-points of its own for the field's response): 10 s on 16 vCPUs (AMD EPYC).", "pydefect, finite-size charge corrections, 26 runs: 2 to 3 s each on 4 vCPUs (AMD EPYC), summing to 64 s.", "Our DFT code, r²SCAN DFPT permittivity and Born charges with their ground state (6 atoms, 72 k-points, further k-points of its own for the field's response): 10 s on 4 vCPUs (AMD EPYC).", "Our DFT code, RPA@r²SCAN dielectric matrix at one q-point with its ground state (6 atoms, 4 k-points, 1,310 empty bands, 150 eV screening cutoff): 7 s on 16 vCPUs (AMD EPYC).", "Our DFT code, DD-RSH-CAM single point (6 atoms, 32 k-points): 6 s on 16 vCPUs (AMD EPYC).", "Our DFT code, DD-RSH-CAM's screened stand-in single point with band energies (6 atoms, 32 k-points, bands at 2 k-points): 13 s on 16 vCPUs (AMD EPYC).", "Its runs, timed or not, include those on the perfect crystal, and any on an element, but not those behind its hull of competing phases."]}}